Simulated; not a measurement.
{"formula": "In2Se3", "space_group": "R-3", "property": "band gap under pressure", "method": {"name": "r²SCAN+rVV10, from cells of slightly less and more volume with the shape and atoms relaxed, at 0 K", "program": "dft", "known_error": "In our tests of r²SCAN on nine mostly stiff crystals without moments, the gap's dE/d ln V was on average 1.0 eV from the measured one and its dE/dP 7 meV per GPa, though a soft crystal's error per GPa can be many times that."}, "caution": "The crystal's structure or ground state is in some doubt; see the notes after the results.", "values": {"gap_slope_with_pressure_meV_per_GPa": 115, "gap_slope_with_log_volume_eV": -5.52, "least_direct_gap_slope_with_log_volume_eV": -5.76, "hydrostatic_bulk_modulus_GPa": 48.1}, "measured": ["Measured on In2Se3 (beta' (monoclinic, layered), C2/m): bulk modulus 41.7 GPa (powder, synchrotron XRD in diamond anvil cell)."], "structure": {"cell": {"a": 6.825, "c": 19.372}, "sites": [["In", "3a", 0, 0, 0], ["In", "3b", 0, 0, 0.5], ["In", "6c", 0, 0, 0.1798], ["Se", "18f", 0.0082, 0.3543, 0.7536]], "relaxed_in": "r²SCAN+rVV10", "starting_structure": "a calculated one from the Open Quantum Materials Database"}, "ground_state": {"method": "r²SCAN+rVV10", "program": "dft", "energy_above_hull_meV_per_atom": 42, "band_gap_eV": 0.14, "magnetic_order": "none"}, "notes_on_the_results": {"notes": ["With 1% less and more volume (steps of 0.01 in ln V), and the shape and atoms relaxed, the pressure changes by +0.49 and −0.47 GPa, which is a bulk modulus of 48.1 GPa. Each 1% of volume changes a by 0.28% and c by 0.44%.", "The r²SCAN+rVV10 gap changes by +56 meV when squeezed and by −55 meV when stretched, so dE/d ln V is −5.52 eV and dE/dP is 114.8 meV per GPa.", "The least direct gap changes by +58 meV when squeezed and by −57 meV when stretched, so its dE/d ln V is −5.76 eV and its dE/dP is 119.7 meV per GPa.", "The remaining notes are on the crystal's structure and ground state.", "The crystal lies 42 meV per atom above another structure of this formula, one built by analogy with a form of In₂S₃, in space group I4_1/amd.", "Another structure of this formula, a measured one (COD 2106380) in space group P6_1, lies 37 meV per atom below the crystal.", "In r²SCAN+rVV10, a gap as narrow as this crystal's is often half the real one, or less."]}, "run_times": {"this_property": ["r²SCAN+rVV10 relaxation in a fixed cell, 5 runs (10 atoms, 196 k-points): from 9 s (4 steps) to 13 s (2 steps) on 16 vCPUs, summing to 57 s.", "r²SCAN+rVV10 single point with band energies, 3 runs (10 atoms): from 10 s (98 k-points, bands at 92 k-points) to 15 s (196 k-points, bands at 140 k-points) on 16 vCPUs (Intel Xeon), summing to 38 s.", "Together these used 25 vCPU-minutes."]}}